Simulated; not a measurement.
{"formula": "MgRh2O4", "space_group": "Fd-3m", "property": "Bader charges", "method": {"name": "r²SCAN, with Bader's analysis of the density", "program": "our DFT code", "known_error": "In our tests on over 100 crystals, our DFT code's and VASP's mean charges of an element differed by 0.01 e in the median, and by about 0.3 e at most, in perchlorates, where our DFT code's match a calculation with all the electrons."}, "notes": ["A Bader charge is not an oxidation state: in a salt it's usually smaller, and in an alloy it also counts how the atoms share the space.", "Our own script averages the atoms' charges, and gives any maximum of the density on a bond between two like atoms of a non-metal or metalloid to those atoms.", "The remaining notes are on the crystal's structure and ground state.", "In our tests on compounds of Rh, Ir, Pd, Pt or Au with oxygen or a halogen, the gap in r²SCAN was typically 30 to 50% narrower than HSE06's, which may itself be too wide."], "values": {"mean_charges_e": {"Mg": 1.75, "Rh": 1.36, "O": -1.12}, "mean_basin_volumes_Å3": {"Mg": 5.5, "Rh": 11.6, "O": 12.3}}, "structure": {"origin_choice": 2, "cell": {"a": 8.548}, "sites": [["Mg", "8a", 0.125, 0.125, 0.125], ["Rh", "16d", 0.5, 0.5, 0.5], ["O", "32e", 0.26, 0.26, 0.26]], "relaxed_in": "r²SCAN", "starting_structure": "a measured one from the Crystallography Open Database"}, "ground_state": {"method": "r²SCAN", "program": "our DFT code", "energy_above_hull_meV_per_atom": 0, "magnetic_order": "none"}, "run_times": {"this_property": ["Our DFT code, r²SCAN single point with Bader charges (14 atoms, 6×6×6 k-mesh): 5 s on 4 vCPUs (AMD EPYC)."]}}